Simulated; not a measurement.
{"formula": "PdPtAgSn", "space_group": "F-43m", "property": "Bader charges", "method": {"name": "r²SCAN, with Bader's analysis of the density", "program": "our DFT code", "known_error": "In our tests on over 100 crystals, our DFT code's and VASP's mean charges of an element differed by 0.01 e in the median, and by about 0.3 e at most, in perchlorates, where our DFT code's match a calculation with all the electrons."}, "notes": ["A Bader charge is not an oxidation state: in a salt it's usually smaller, and in an alloy it also counts how the atoms share the space.", "Our own script averages the atoms' charges, and gives any maximum of the density on a bond between two like atoms of a non-metal or metalloid to those atoms.", "Electrons between the atoms, as in an electride, count as an atom's unless the density has a maximum there.", "The values leave out spin–orbit coupling."], "structure": {"cell": {"a": 6.456}, "sites": [["Pd", "4a", 0, 0, 0], ["Pt", "4b", 0.5, 0.5, 0.5], ["Ag", "4c", 0.25, 0.25, 0.25], ["Sn", "4d", 0.75, 0.75, 0.75]], "relaxed_in": "r²SCAN", "starting_structure": "a calculated one from the Alexandria database"}, "values": {"mean_charges_e": {"Pd": -0.28, "Pt": -0.73, "Ag": 0.15, "Sn": 0.87}, "mean_basin_volumes_Å3": {"Pd": 16.6, "Pt": 19.7, "Ag": 15.1, "Sn": 15.9}}, "ground_state": {"method": "r²SCAN", "program": "our DFT code", "energy_above_hull_meV_per_atom": 62, "magnetic_order": "none"}, "run_times": {"this_property": ["Our DFT code, r²SCAN single point with Bader charges (4 atoms, 15×15×15 k-mesh): 16 s on 4 vCPUs (AMD EPYC)."]}}